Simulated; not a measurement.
{"formula": "RbZnScSe3", "space_group": "Cmcm", "property": "electric field gradients and quadrupole couplings", "method": {"name": "r²SCAN+rVV10", "program": "dft", "known_error": "In our tests on 74 crystals, 83 quadrupole couplings of various elements lay typically 10% from the measured ones, and within 25% four times in five, though small ones can be far off."}, "notes": ["The gradients are for atoms at rest. Vzz is the tensor's principal value of largest size. A coupling is the size of eQVzz/h, for the isotope's tabulated quadrupole moment Q (Stone, IAEA, INDC(NDS)-0833, 2021). A site's number counts its element's sites in the structure's order.", "The remaining notes are on the crystal's structure and ground state.", "The gap in r²SCAN+rVV10 is typically 20 to 30% too narrow, by our tests."], "structure": {"cell": {"a": 3.966, "b": 15.06, "c": 10.442}, "sites": [["Rb", "4c", 0, 0.2546, 0.25], ["Zn", "4c", 0, 0.5387, 0.25], ["Sc", "4a", 0, 0, 0], ["Se", "4c", 0, 0.9398, 0.25], ["Se", "8f", 0, 0.3802, 0.5512]], "relaxed_in": "r²SCAN+rVV10", "starting_structure": "a calculated one, made by putting other elements into a structure from the Materials Project or the Crystallography Open Database and relaxing it with the learned potential PET-OMat"}, "values": {"sites": {"Rb": {"Vzz_1e21_V_per_m2": 2.56, "asymmetry": 0.29, "isotope": "87Rb", "quadrupole_coupling_size_MHz": 8.25, "highest_NQR_line_MHz": 4.19}, "Zn": {"Vzz_1e21_V_per_m2": -2.84, "asymmetry": 0.35, "isotope": "67Zn", "quadrupole_coupling_size_MHz": 8.37, "highest_NQR_line_MHz": 2.45}, "Sc": {"Vzz_1e21_V_per_m2": 2.04, "asymmetry": 0.02, "Vzz_axis": "towards a neighbouring Se", "isotope": "45Sc", "quadrupole_coupling_size_MHz": 10.9, "highest_NQR_line_MHz": 2.33}, "Se1": {"Vzz_1e21_V_per_m2": 6.83, "asymmetry": 0.39}, "Se2": {"Vzz_1e21_V_per_m2": 12.3, "asymmetry": 0.17}}}, "ground_state": {"method": "r²SCAN+rVV10", "program": "dft", "energy_above_hull_meV_per_atom": 0, "magnetic_order": "none"}, "notes_on_the_results": {"notes": ["Among the atoms of Sc, Vzz lies along 2 different directions."]}, "run_times": {"this_property": ["r²SCAN+rVV10 single point with electric field gradients (12 atoms, 120 k-points): 39 s on 4 vCPUs (Intel Xeon)."]}}